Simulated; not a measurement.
{"formula": "RbAl(SeO4)2", "space_group": "P-3m1", "property": "dielectric response", "method": {"name": "r²SCAN perturbation theory, at 0 K", "program": "dft", "known_error": "In our tests against measurements, in r²SCAN, electronic permittivities of main-group and closed-shell compounds were typically 4% too high (65 crystals)."}, "notes": ["The indices and the reflectance, at normal incidence, hold well below the gap and above the vibrations, and the polarisability is by Clausius and Mossotti's relation. A single permittivity is a mean over directions, and the single index and the reflectance follow from the mean electronic permittivity. The principal indices are listed lowest first, and the birefringence is their spread.", "Tensors have x along a and y in the plane of a and b, and a Born tensor is that of the atom at its site's listed position, with a row for each direction of the field. An element's sites are numbered in the structure's order.", "The listed frequencies are harmonic, at Γ and transverse, with each degenerate set given once, and a negative one is imaginary. Stability away from Γ wasn't calculated.", "The remaining notes are on the crystal's structure and ground state.", "The gap in r²SCAN is typically 20 to 30% too narrow, by our tests."], "caution": "Some of these results are doubtful; see the notes after them.", "structure": {"cell": {"a": 5.254, "c": 7.998}, "sites": [["Rb", "1a", 0, 0, 0], ["Al", "1b", 0, 0, 0.5], ["Se", "2d", "1/3", "2/3", 0.2901], ["O", "2d", "1/3", "2/3", 0.0888], ["O", "6i", 0.1629, 0.8371, 0.3555]], "relaxed_in": "r²SCAN", "starting_structure": "a calculated one from the Materials Cloud three-dimensional crystals database, as copied in the data set Massive Atomic Diversity"}, "values": {"static_permittivity": null, "electronic_permittivity": 2.49, "ionic_permittivity": null, "refractive_index": 1.58, "principal_refractive_indices": [1.549, 1.59, 1.59], "birefringence": 0.041, "reflectance_below_the_gap": 0.05, "electronic_polarisability_Å3_per_formula_unit": 15.1, "static_permittivity_tensor": null, "electronic_permittivity_tensor": [[2.53, 0, 0], [0, 2.53, 0], [0, 0, 2.4]], "born_charges_e": [{"site": "Rb", "mean": 1.24, "tensor": [[1.22, 0, 0], [0, 1.22, 0], [0, 0, 1.27]]}, {"site": "Al", "mean": 3.93, "tensor": [[4.14, 0, 0], [0, 4.14, 0], [0, 0, 3.5]]}, {"site": "Se", "mean": 3.46, "tensor": [[3.56, 0, 0], [0, 3.56, 0], [0, 0, 3.25]]}, {"site": "O1", "mean": -1.13, "tensor": [[-0.92, 0, 0], [0, -0.92, 0], [0, 0, -1.55]]}, {"site": "O2", "mean": -1.64, "tensor": [[-2.2, 0.74, 0.69], [0.74, -1.35, -0.4], [0.6, -0.35, -1.36]]}], "infrared_active_frequencies_cm-1": [71, 86, 172, 280, 298, 354, 455, 472, 927, 940, 982], "permittivity_that_each_adds": null, "other_optical_frequencies_cm-1": [-150, -92, 75, 153, 191, 343, 400, 413, 886, 954, 1033], "highest_polar_longitudinal_frequency_cm-1": 1038}, "ground_state": {"method": "r²SCAN", "program": "dft", "energy_above_hull_meV_per_atom": 62, "magnetic_order": "none"}, "notes_on_the_results": {"notes": ["The static permittivity is too unsure to count as a result. A vibration at Γ is imaginary, at 150i cm⁻¹, so in r²SCAN the crystal would distort, unless zero-point motion or heat holds it. The ions' response holds only at a minimum. Moving the atoms along the vibration at 150i cm⁻¹ would lower the space group to P-3. As calculated, the static permittivity would be 6.92 in the plane of a and b and 5.31 along c, with a mean of 6.38.", "The lowest optical vibration's kinetic energy is 100% O, and the highest one's 88% O and 12% Se.", "By site, the lowest vibration's kinetic energy is 100% O2.", "The structure's symmetry forbids piezoelectricity.", "The remaining notes are on the crystal's structure and ground state.", "The crystal lies 62 meV per atom above another structure of this formula, one from Alexandria in space group P-3."]}, "run_times": {"this_property": ["r²SCAN DFPT Γ-point phonons, permittivity and Born charges with their ground state (12 atoms, 75 k-points, further k-points of its own for the field's response): 20 s on 16 vCPUs (AMD EPYC)."]}}